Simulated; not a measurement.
{"formula": "In5SnSb3Te", "space_group": "P1", "property": "a calculation that gave no result", "of": {"calculation": "an absorption spectrum with spin–orbit coupling", "settings": {"gap": "HSE06", "wavelength": 589, "thickness": 500}}, "method": {"name": "an absorption spectrum with spin–orbit coupling, for the crystal as relaxed in r²SCAN+rVV10", "program": "dft"}, "notes": ["The remaining notes are on the crystal's structure and ground state.", "The ground state's two gaps alone don't show whether spin–orbit coupling has inverted the bands.", "Without spin–orbit coupling, a narrow gap in r²SCAN+rVV10 of a compound of Sb, Te, Hg or Tl can be too wide as well as too narrow."], "structure": {"cell": {"a": 6.549, "b": 8.034, "c": 8.017, "alpha": 80.25, "beta": 65.87, "gamma": 65.92}, "sites": [["In", "1a", 0, 0, 0], ["In", "1a", 0.1793, 0.4049, 0.201], ["In", "1a", 0.3926, 0.8074, 0.385], ["In", "1a", 0.602, 0.1951, 0.5753], ["In", "1a", 0.7985, 0.6151, 0.7836], ["Sn", "1a", 0.0499, 0.1037, 0.2897], ["Sb", "1a", 0.2497, 0.5044, 0.49], ["Sb", "1a", 0.4368, 0.9036, 0.6896], ["Sb", "1a", 0.8452, 0.704, 0.0877], ["Te", "1a", 0.642, 0.3071, 0.8876]], "relaxed_in": "r²SCAN+rVV10", "starting_structure": "a calculated one from the Materials Project"}, "ground_state": {"method": "r²SCAN+rVV10", "program": "dft", "energy_above_hull_meV_per_atom": 10, "magnetic_order": "none"}, "notes_on_the_results": {"notes": ["With spin–orbit coupling r²SCAN's bands have no gap, against 0.09 eV without it, and a metal's spectrum with the coupling hasn't been set up here."]}, "run_times": {"this_calculation": ["r²SCAN single point, 2 runs (10 atoms): 16 s (36 k-points) and 2.7 min (288 k-points) on 4 vCPUs (Intel Xeon).", "r²SCAN single point with band energies, 3 runs (10 atoms, 150 k-points): from 38 s (bands at 7 k-points) to 1.9 min (bands at 324 k-points) on 4 vCPUs, summing to 3.5 min.", "r²SCAN+SOC single point with band energies (10 atoms, 80 k-points, with a search for the band edges over many further k-points): 60 s on 16 vCPUs (AMD EPYC).", "Together these used 42 vCPU-minutes."]}}